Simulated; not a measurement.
{"formula": "Ca10AlTi8TaSi10O50", "space_group": "P-1", "property": "band gap", "method": {"name": "HSE06, without phonons or spin–orbit coupling, but for the values that name the coupling", "program": "dft"}, "notes": ["Whether the gap is direct is left open, since the calculated cell is nearly 5 copies of a smaller one, whose bands it folds together.", "The change that spin–orbit coupling makes to the gap is from HSE06 made self-consistent with it."], "structure": {"cell": {"a": 6.573, "b": 7.039, "c": 21.96, "alpha": 86.77, "beta": 81.6, "gamma": 66.21}, "sites": [["Ca", "2i", 0.0638, 0.2309, 0.8685], ["Ca", "2i", 0.1376, 0.7539, 0.732], ["Ca", "2i", 0.2658, 0.25, 0.4681], ["Ca", "2i", 0.3325, 0.7454, 0.3318], ["Ca", "2i", 0.4754, 0.2307, 0.068], ["Al", "1a", 0, 0, 0], ["Ti", "2i", 0.2009, 0.0015, 0.6], ["Ti", "2i", 0.2006, 0.5015, 0.6002], ["Ti", "2i", 0.398, 0.4944, 0.1988], ["Ti", "2i", 0.398, 0.9939, 0.2006], ["Ta", "1c", 0, 0.5, 0], ["Si", "2i", 0.0672, 0.7547, 0.8727], ["Si", "2i", 0.1381, 0.2515, 0.7278], ["Si", "2i", 0.2636, 0.7497, 0.4724], ["Si", "2i", 0.3342, 0.2483, 0.3274], ["Si", "2i", 0.455, 0.7544, 0.072], ["O", "2i", 0.0131, 0.2442, 0.9725], ["O", "2i", 0.0546, 0.3834, 0.0857], ["O", "2i", 0.0571, 0.1193, 0.6849], ["O", "2i", 0.0698, 0.592, 0.2248], ["O", "2i", 0.0962, 0.0832, 0.1732], ["O", "2i", 0.1011, 0.9091, 0.4258], ["O", "2i", 0.1265, 0.4091, 0.3741], ["O", "2i", 0.1446, 0.883, 0.9171], ["O", "2i", 0.1412, 0.6173, 0.5151], ["O", "2i", 0.1876, 0.7512, 0.6282], ["O", "2i", 0.2153, 0.2507, 0.572], ["O", "2i", 0.2594, 0.3855, 0.6855], ["O", "2i", 0.2527, 0.1154, 0.2849], ["O", "2i", 0.2746, 0.5964, 0.8257], ["O", "2i", 0.294, 0.9146, 0.0265], ["O", "2i", 0.3017, 0.0877, 0.7735], ["O", "2i", 0.3327, 0.4049, 0.975], ["O", "2i", 0.3439, 0.8834, 0.5149], ["O", "2i", 0.3419, 0.6144, 0.1145], ["O", "2i", 0.3863, 0.7471, 0.2279], ["O", "2i", 0.4089, 0.2479, 0.1716], ["O", "2i", 0.4555, 0.3815, 0.2847], ["O", "2i", 0.4563, 0.1196, 0.8849], ["O", "2i", 0.4717, 0.5888, 0.4259], ["O", "2i", 0.4973, 0.0887, 0.3738]], "relaxed_in": "r²SCAN", "starting_structure": "a calculated one from the Materials Project"}, "values": {"band_gap_eV": 4.54, "gap_type": null, "least_direct_gap_eV": null, "band_gap_with_spin_orbit_eV": 4.54}, "ground_state": {"method": "r²SCAN", "program": "dft", "energy_above_hull_meV_per_atom": 1, "band_gap_eV": 3.33, "band_gap_with_spin_orbit_eV": 3.33, "magnetic_order": "none"}, "notes_on_the_results": {"on_the_method": {"known_error": "In our tests on 35 oxides of early transition metals to which it gave over 4 eV, HSE06's gap was always wider than the measured one, mostly an edge of absorption, by 1.0 eV on average."}}, "run_times": {"this_property": ["HSE06 single point with band energies, 2 runs (80 atoms, 9 k-points): 42 s (bands at 1 k-point) and 58 s (bands at 8 k-points) on 32 vCPUs (AMD EPYC).", "HSE06+SOC single point with band energies (80 atoms, 9 k-points, bands at 1 k-point): 4.9 min on 32 vCPUs (AMD EPYC).", "Together these used 3.5 vCPU-hours."]}}